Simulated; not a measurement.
{"subject": "Segregation of O as an interstitial to the coincidence interface of NiAl(110) with bcc Ta(110)", "series": ["Guests as interstitials at the coincidence interface of NiAl(110) with bcc Ta(110), in which the guest changes", "O as an interstitial at the interfaces of NiAl (CsCl type), in which the other material or the faces that meet changes"], "method": "Plane-wave PAW r²SCAN, at a cutoff of 540 eV, with no spin–orbit coupling, zero-point energy or entropy. The periodic cell has 132 sites and one guest for every 0.70 nm² of the interface, 8.6 Å from its images. Its size is fixed, and its second interface, whose atoms are held, is 16.5 Å away across the NiAl. The learned potential PET-MAD proposed forms at the interface from 66 starts. r²SCAN relaxed 3 of those forms, mostly the likeliest to be lowest. The perfect crystal, in a cell of 128 sites, was searched likewise. Throughout, the perfect crystal included, the guest is an added atom. It may prefer another sort of site, which isn't compared here. The interface has more symmetry than the whole cell, so some of the forms that were relaxed may be near copies. Only the lowest of any that match is listed. A guest beside a vacancy wasn't tried, and a large one may lie lower there. Nor was it tried on the sites of the Ta or inside that, where it may lie lower. Relaxations ran to 0.015 eV/Å, looser than the program's default, on 6 k-points with a Gaussian smearing of 0.25 eV. Each energy is a single point on 34 k-points, at a smearing of 0.15 eV, with a search for lower electronic states, extrapolated to no smearing. In those the program solves a few k-points and interpolates to the rest, which isn't its default, and the search's trials take a coarser mesh. The other cells' meshes are about as dense. The other methods are such single points on r²SCAN's lowest structures, scaled to their own volume of NiAl: PBEsol (510 eV, lengths × 0.9993) and RPBE (510 eV, lengths × 1.0186). Neighbours are an element's atoms up to 1.25 times as far as its nearest. A Bader charge is left out where the program warned that the basins are ill-defined. A segregation energy is a form's energy less that of the guest's lowest form in the perfect crystal, so a negative one means that the interface binds it. Whether the guest would dissolve or precipitate isn't tested.", "known_errors": "In our tests on 6 cases at interfaces, twice the area moved the lowest segregation energy by 0.04 eV on average (8% of the mean size, and at most 0.11 eV), and the change in the work of separation by 0.07 eV on average (8% of the mean size, and at most 0.18 eV). Harder searches on other potentials found a form over 0.05 eV lower, in the bulk or at the interface, in none of 20 random cases, and on the faces in 4 of 20. None of those tests had a compound wire or SiO2. An added guest in a conducting compound has many forms. ", "lab_check": "Too few measurements could be compared to pass or fail our segregation energies at interfaces. Against the only one, a loosely measured enthalpy at Al's interface with Al₂O₃, r²SCAN bound the guest too weakly, by 57% of the measured size.", "clean_interface": {"method": "r²SCAN", "surface_cells_of_wire_and_partner": [2, 3], "angle_between_their_shortest_lattice_vectors_deg": 0.0, "wire_strain_percent": 0, "partner_principal_strains_percent": [0.1, 0.1], "wire_thickness_A": 16.5, "partner_thickness_A": 9.3, "wire_atoms_in_a_full_layer": 12, "wire_atoms_added_at_the_interface": 12, "wires_outer_layers": [{"atoms": 12, "spacing_from_the_partners_first_layer_A": 2.31}], "pairs_across_the_interface": {"Al-Ta": {"shortest_A": 2.77, "within_3.49_A": {"pairs_per_nm2": 25.9, "mean_A": 2.9}}, "Ni-Ta": {"shortest_A": 2.67, "within_3.53_A": {"pairs_per_nm2": 25.9, "mean_A": 2.96}}}, "work_of_separation_J_m2": 3.84, "parted_face": "The faces keep the interface's own arrangement or number of atoms, so they aren't both perfect.", "work_of_adhesion_against_a_perfect_face_J_m2": 3.85, "work_of_parting_one_layer_within_the_wire_J_m2": 3.53, "found_by": "learned potentials' searches over translations and the number of the wire's formula units, with the lowest forms relaxed in r²SCAN. The orientation and termination were chosen, and the interface was kept sharp."}, "in_the_perfect_crystal": [{"form": "interstitial", "r²SCAN": {"nearest_site_of_the_clean_cell_A": 1.59, "guest_to_neighbours_A": {"Al": [1.77, 1.77], "Ni": [1.92, 1.92]}, "guest_Voronoi_volume_A3": 8.4, "largest_move_of_the_host_A": 0.33, "guest_Bader_charge_e": -1.6}}], "at_the_interface": [{"form": "interstitial, 1.4 Å from the plane, towards the Ta", "r²SCAN": {"nearest_site_of_the_clean_cell_A": 1.92, "guest_to_neighbours_A": {"Ta": [2.07, 2.07, 2.08, 2.15, 2.15]}, "guest_Voronoi_volume_A3": 10.8, "largest_move_of_the_host_A": 0.16, "segregation_energy_eV": -3.81}}, {"form": "interstitial, 0.3 Å from the plane, towards the Ta", "r²SCAN": {"nearest_site_of_the_clean_cell_A": 1.51, "guest_to_neighbours_A": {"Al": [1.76], "Ta": [1.99, 2.02, 2.07]}, "guest_Voronoi_volume_A3": 10.8, "largest_move_of_the_host_A": 0.25, "guest_Bader_charge_e": -1.5, "segregation_energy_eV": -2.3}}], "lowest_form": {"segregation_energy_eV": {"r²SCAN": -3.81, "PBEsol": -3.69, "RPBE": -3.4}, "agreement": "The methods agree on the sign. In r²SCAN, PBEsol and RPBE the interface binds the guest. They span 0.41 eV, or 11% of the largest."}, "cohesion": {"method": "The cell is parted between its two materials by 13 Å of vacuum, with a dipole correction, and relaxed. The change in the work of separation is the guest's energy on the faces less that in its lowest form at the interface (Rice and Wang's measure), so a positive one strengthens it and a negative one embrittles it. This is ideal brittle parting, with no plasticity, and it matters only as far as the guest gathers there. r²SCAN relaxed 2 of the potential's forms on the faces. The two materials stay joined at the cell's second interface.", "lab_check": "This sort missed its lab check, of the sign of a guest's effect on adhesion. With the guest in the lowest form that counted on either face, r²SCAN (in some cases r²SCAN+rVV10) had the right sign in 12 of 13 cases where it lowers a measured adhesion, and in 6 of 11 where it raises one (3 of 11 before we found values on oxides' faces unsound, and stopped counting them). With the guest kept on the wire's face those were 9 of 13 and 9 of 11. Most of the measurements are loose, and a bare face can be far more reactive than a real one.", "doubts": ["Some of these results are doubtful; see the notes after them."], "with_the_guest_on_the_face_of_the_wire": {"form": "added, 1.0 Å beyond the outermost plane of the face of NiAl", "r²SCAN": {"guest_to_neighbours_A": {"Al": [1.8, 1.8], "Ni": [1.96]}, "largest_move_of_the_host_A": 0.15, "guest_Bader_charge_e": -1.57, "change_in_work_function_eV": 0.07, "segregation_energy_eV": -2.65}, "change_in_work_of_separation_eV_per_guest": {"r²SCAN": 1.16, "PBEsol": 1.18, "RPBE": 0.9}, "at_this_coverage": {"r²SCAN": {"J_m2": 0.27, "percent_of_the_clean_work": 7.0}}, "agreement": "The methods agree on the sign. In r²SCAN, PBEsol and RPBE it raises the work of this parting, which isn't the easiest. They span 0.28 eV, or 24% of the largest."}, "with_the_guest_on_the_face_of_the_other_material": {"form": "added, 1.1 Å beyond the outermost plane of the face of Ta", "r²SCAN": {"guest_to_neighbours_A": {"Ta": [2.03, 2.04, 2.08]}, "largest_move_of_the_host_A": 0.22, "guest_Bader_charge_e": -1.27, "change_in_work_function_eV": -0.16, "segregation_energy_eV": -4.74}, "change_in_work_of_separation_eV_per_guest": {"r²SCAN": -0.92, "PBEsol": -0.77, "RPBE": -1.01}, "at_this_coverage": {"r²SCAN": {"J_m2": -0.21, "percent_of_the_clean_work": -5.5}}, "agreement": "The methods agree on the sign. In r²SCAN, PBEsol and RPBE it lowers the work of separation of the interface. They span 0.24 eV, or 24% of the largest."}, "notes_on_the_results": {"doubts": ["The clean NiAl parts more easily within itself, so this isn't where the joint would break, and its own atoms may also gain by staying on the other face."]}}, "structure": {"about": "The lowest form at the interface, relaxed in r²SCAN, in Å, from the guest outwards. The interface is normal to z.", "cell": [[8.591, 0.0, 0.0], [2.864, 8.099, 0.0], [1.908, 0.719, 25.813]], "atoms": "O 0.00 0.00 0.00; Ta 1.34 1.55 -0.29; Ta -1.34 -1.55 -0.29; Ta 0.01 -0.01 2.08; Ta -1.62 1.40 -0.24; Ta 1.62 -1.40 -0.24; Ni 1.52 0.01 -2.63; Ni -1.53 -0.02 -2.63; Al -0.05 2.02 -2.62; Al 0.05 -2.03 -2.62; Ta -2.87 -0.01 2.07; Ta 2.89 0.00 2.07; Ta -0.93 2.73 2.11; Ta 0.91 -2.73 2.12; Ta 1.94 2.72 2.11; Ta -1.97 -2.72 2.12; Ta 0.02 -4.04 -0.32; Ta 4.14 1.41 -0.28; Ta -4.14 -1.41 -0.28; Al 2.84 2.07 -2.63; Al -2.85 -2.08 -2.63; Al -2.90 2.05 -2.60; Al 2.90 -2.07 -2.59; Al 0.00 -0.01 -4.60; Ta 1.00 1.37 4.40; Ta -0.98 -1.36 4.45; Ta -1.86 1.36 4.38; Ta -2.90 -4.05 -0.32; Ta 1.89 -1.35 4.43; Ni -1.43 -4.05 -2.55; Ni -4.30 0.00 -2.58; Ni 1.43 -4.05 -2.60; Ni 1.43 1.99 -4.63; Ni -1.46 1.99 -4.63; Ni -1.43 -2.02 -4.63; Ni 1.45 -2.01 -4.63; Al 2.88 -0.01 -4.64; Al -2.88 -0.01 -4.64; Ta 4.81 2.71 2.08; Ta -4.84 -2.71 2.09; Ta -0.04 4.03 4.40; Ta 3.86 1.36 4.37; Ta -3.84 -1.35 4.42; Al -0.01 -4.05 -4.62; Ni -4.30 -4.07 -2.60; Ta 2.82 4.03 4.40; Ni 4.29 2.00 -4.63; Ni -4.29 -2.02 -4.64; Ta 0.32 0.06 6.71; Al -2.86 -4.07 -4.62; Ni 1.42 -0.02 -6.65; Ni -1.43 -0.02 -6.65; Al -0.01 2.01 -6.65; Al 0.00 -2.04 -6.65; Ta -5.73 -4.05 -0.33; Ta -2.54 0.06 6.71; Ta 0.62 -2.77 6.71; Ta -0.96 2.69 6.78; Ta 3.18 0.06 6.71; Al 2.86 2.01 -6.66; Al -2.87 2.01 -6.66; Al -2.86 -2.04 -6.66; Al 2.86 -2.04 -6.66; Ta 1.91 2.69 6.78; Ta -2.24 -2.77 6.71; Ni -1.43 -4.07 -6.64; Ni 1.43 -4.06 -6.65; Ni -4.30 -0.02 -6.66; Ta 3.49 -2.77 6.71; Ta 5.69 4.03 4.38; Al -5.73 -4.06 -4.63; Al 0.00 -0.02 -8.67; Ta 4.77 2.69 6.78; Ni -4.30 -4.07 -6.65; Ni 1.43 2.00 -8.67; Ni -1.43 2.00 -8.68; Ni -1.43 -2.04 -8.68; Ni 1.43 -2.04 -8.68; Ni 0.48 -1.35 9.01; Al 2.86 -0.02 -8.67; Al -2.86 -0.02 -8.67; Al -1.00 0.71 9.07; Al 1.87 0.71 9.07; Ni -2.39 -1.35 9.01; Ni 0.48 2.70 9.04; Al 0.00 -4.07 -8.67; Ni 3.34 -1.35 9.01; Al -0.92 -3.40 9.07; Ni -2.39 2.70 9.04; Al 1.95 -3.40 9.07; Ni 4.29 2.00 -8.68; Ni -4.30 -2.04 -8.68; Al -2.86 -4.07 -8.67; Ni 3.34 2.70 9.04; Al 4.73 0.71 9.07; Al -3.78 -3.40 9.07; Ni 1.43 -0.03 -10.69; Ni -1.43 -0.03 -10.69; Al 0.00 2.00 -10.70; Al 0.00 -2.05 -10.70; Ni 0.47 0.66 11.07; Al -5.73 -4.07 -8.67; Al -0.96 -1.34 11.06; Al 2.86 2.00 -10.70; Al -2.87 2.00 -10.70; Al -2.86 -2.05 -10.70; Al 2.86 -2.05 -10.70; Al 1.91 -1.34 11.06; Ni -2.40 0.66 11.07; Al -0.96 2.71 11.08; Ni -4.30 -0.03 -10.69; Ni 1.43 -4.07 -10.69; Ni -1.43 -4.07 -10.70; Al 1.91 2.71 11.08; Ni 0.49 -3.35 11.07; Ni 3.33 0.66 11.07; Al -3.82 -1.34 11.06; Ni -2.38 -3.35 11.08; Ni 3.35 -3.35 11.07; Ni -4.30 -4.07 -10.69; Al 4.77 2.71 11.08; Al 0.00 -0.03 -12.72; Ni -1.43 1.99 -12.71; Ni 1.43 1.99 -12.72; Ni 1.43 -2.06 -12.72; Ni -1.43 -2.06 -12.73; Al 2.86 -0.03 -12.72; Al -2.87 -0.03 -12.72; Al 0.00 -4.08 -12.72; Ni -4.30 1.99 -12.72; Ni -4.30 -2.06 -12.72; Al -2.86 -4.08 -12.72; Al -5.73 -4.08 -12.72"}, "run_times": ["relaxations with the learned potential PET-MAD, which propose the guest's sites, 3 runs (128 to 132 atoms): 88 to 337 s each on 16 vCPUs (AMD EPYC).", "r²SCAN relaxation, 7 runs (128 to 133 atoms): 140 to 819 s each on 8 vCPUs (AMD EPYC).", "r²SCAN single point, with a search for lower electronic states, in the DFT code (128 atoms): 41 s on one H100.", "r²SCAN single point, with a search for lower electronic states, in the DFT code, 5 runs (129 to 133 atoms): 42 to 80 s each on one H200.", "PBEsol stresses of the perfect crystal, for its lattice, in the DFT code (2 atoms): 5 s on 16 vCPUs (AMD EPYC).", "PBEsol single point, with a search for lower electronic states, in the DFT code, 7 runs (128 to 133 atoms): 19 to 35 s each on one H200.", "RPBE stresses of the perfect crystal, for its lattice, in the DFT code (2 atoms): 7 s on 16 vCPUs (AMD EPYC).", "RPBE single point, with a search for lower electronic states, in the DFT code, 6 runs (129 to 133 atoms): 21 to 39 s each on one H200.", "RPBE single point, with a search for lower electronic states, in the DFT code (128 atoms): 23 s on one H100.", "r²SCAN single point, with a search for lower electronic states, in the DFT code, 3 runs (133 atoms): 1,041 to 1,173 s each on 16 vCPUs (AMD EPYC).", "r²SCAN relaxation (132 atoms): 294 s on 16 vCPUs (AMD EPYC).", "r²SCAN relaxation, 3 runs (132 to 133 atoms): 15 to 22 s each on one H200."]}